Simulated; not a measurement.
{"formula": "Sr3In2Bi4", "space_group": "C2/c", "property": "barrier to an atom's migration", "of": {"atom": "Sr", "mechanism": "vacancy", "path": "the easiest that leads in all three directions"}, "method": {"name": "r²SCAN+rVV10 in a supercell, on paths from nudged elastic bands in the learned potential PET-MAD", "program": "The DFT code, with UPET 0.3.1 and ASE 3.30 for the paths", "known_error": "For vacancies in eight pure metals in our tests, plain r²SCAN missed measured barriers by 0.12 eV on average."}, "notes": ["The barrier is the least energy, above the lowest form of one isolated vacancy, at which the hops that were found join into one network in three directions. The energy to make the vacancy, its binding to other defects, and zero-point motion are left out.", "The supercell has 72 atoms and repeats every 13.9 Å, with the crystal's lattice held. The vacancy is neutral, since the crystal comes out as a metal. If the real one has a gap, its vacancy may be charged, and have another barrier.", "The potential's own figures and the size corrections come from structures that the learned potential PET-MAD relaxed and DFT didn't. The potential was trained on r²SCAN.", "Each energy has its own size correction, for the strain between the defect and its periodic copies, which the potential finds in a cell of 288 atoms.", "An element's sites are numbered in the order in which the structure lists them.", "The search follows a limited number of forms and hops, and can miss a lower path.", "Fixed settings of the search for hops, unless a run says otherwise: BFGS relaxes the defect's forms to 0.015 eV/Å or for 150 steps, whichever comes first. Each hop is first relaxed halfway along, in up to 5 of the roomiest ways past the atoms in between. Only hops that may bear on a barrier, and a few more, get a band, by one of those ways. Another way gets one only if its middle lies below that band's top, so a lower way can be missed. A band starts with 5 to 9 images between its ends, and has springs of 1 eV/Å² and the improved tangent. FIRE moves it to 0.3 eV/Å or for 25 steps, and then, with its top image climbing and looser limits for the others, to 0.04 eV/Å or for 80 steps. A band that passes a resting place is split there. A top image that hasn't settled is then moved on its own, by BFGS. A hop is given up if its ends relax to other places, if over 0.12 eV/Å is left on its top image, or if an atom jumps over 2.2 Å between images. In a larger cell BFGS relaxes each form and saddle to 0.01 eV/Å or for 110 steps, with a saddle kept from moving along its unstable mode, or along its band if none is found. It counts as lost there if its fastest atom's distance to one of its 4 nearest neighbours changes by over 0.3 Å. Any band still running 120 minutes into the search is stopped, and so is any relaxation at 180 minutes.", "Fixed settings of the denser bands in PET-MAD: up to 12 hops that still have no saddle, and may decide the easiest path or the barrier that was asked for, get such bands from two starts, and keep the lower. Those have 7 to 35 images between their ends, whatever number the run has set, and springs of 5 eV/Å². FIRE moves them whole for up to 250 steps, and only then do their top images climb, by BFGS. They are given up 220 minutes into the search, and in this potential the search's other two limits on time are 180 minutes longer than usual.", "Fixed settings of DFT's correction of a hop: it takes up to 10 quasi-Newton steps, which start from the potential's force constants and move no atom over 0.2 Å. They end once the next is predicted to change the energy by under 0.02 eV, or 0.06 after the last that is allowed, and that change is added. A saddle whose first forces reach 0.15 eV/Å (rms) is also tested by a step off it, if any step is left.", "The values leave out spin–orbit coupling."], "caution": "The crystal's structure or ground state is in some doubt; see the notes after the results.", "values": {"barrier_in_all_three_directions_eV": 1.33, "hops_calculated_in_DFT": [{"between": "Sr2 and Sr2", "length_Å": 4.76, "saddle_above_the_lowest_form_eV": 1.33}], "energy_above_the_lowest_form_eV": {"Sr2": 0.0, "Sr1": 0.09}, "neighbours_of_the_moving_atom": {"at_the_limiting_saddle": "3 Bi at 3.13 to 3.42 Å and 1 In at 3.40 Å", "nearest_other_atom_there": "In at 4.08 Å", "nearest_Bi_there_had_they_not_moved": "2.39 to 3.51 Å", "nearest_Bi_when_it_is_on_its_lattice_site": "6 at 3.33 to 3.80 Å"}, "size_correction_in_the_barrier_eV": -0.02, "by_the_learned_potential_alone": {"barrier_in_all_three_directions_eV": 1.22, "energies_along_the_limiting_hop_without_size_correction_eV": [0.01, 0.08, 0.22, 0.52, 1.03, 1.24, 0.89, 0.54, 0.29, 0.1, 0.01], "limiting_hop_bows_by_Å": 1.1}}, "structure": {"cell": {"a": 14.956, "b": 11.765, "c": 7.458, "beta": 86.71}, "sites": [["Sr", "4e", 0, 0.0994, 0.25], ["Sr", "8f", 0.1263, 0.3773, 0.5267], ["In", "8f", 0.2046, 0.1249, 0.917], ["Bi", "8f", 0.1036, 0.3334, 0.0316], ["Bi", "8f", 0.1493, 0.0962, 0.5553]], "relaxed_in": "r²SCAN+rVV10", "starting_structure": "a guess, made by putting other elements into a known structure and scaling its cell"}, "ground_state": {"method": "r²SCAN+rVV10", "program": "dft", "energy_above_hull_meV_per_atom": 43, "magnetic_order": "none"}, "notes_on_the_results": {"notes": ["As the potential relaxes it, without DFT, the vacancy is lowest at Sr2. It is 0.08 eV higher at Sr1.", "The path also needs 2 other kinds of hop, with lower saddles, which this calculation left to the potential. Only hops between Sr's own sites were tried, though in an alloy a path through another element's may be lower.", "On the potential's vacancy and saddle, r²SCAN+rVV10 found forces of 0.05 eV/Å (rms). Relaxing them in r²SCAN+rVV10 moved atoms by up to 0.13 Å. That took 1 step for the vacancy and 1 step for the saddle.", "Of 12 candidate hops, the potential has a finished band for 8. With no correction for the cell's size, it has the limiting hop's top at 1.24 eV. The lowest hops that this calculation left to the potential are one from Sr2 to Sr2, of 4.72 Å along ⟨012⟩, with its top at 0.53 eV; one from Sr2 to Sr2, of 4.89 Å in the ac plane, at 0.67 eV; one from Sr1 to Sr1, of 4.40 Å in the bc plane, at 1.02 eV. Those with no finished band include one from Sr2 to Sr1, of 6.50 Å, whose roughly relaxed middle lies at 2.03 eV.", "The easiest path, which crosses the crystal along c, takes 0.58 eV, by a calculation that rests partly on structures which only the potential relaxed.", "In the supercell the potential has 0.53 eV for the saddle that limits its own easiest path, and on the same structures, with no atom moved, a second potential, PET-OMat, has 0.30 eV.", "The remaining notes are on the crystal's structure and ground state.", "Another structure of this formula, one built by analogy with a form of Sr₃In₂P₄, in space group Pnnm, lies 36 meV per atom below the crystal.", "The ground state's bands, in r²SCAN+rVV10, touch or overlap only slightly, and that functional can close a real gap.", "Spin–orbit coupling takes the ground state's density of states at the Fermi level from 0.01 to 0.03 per eV per atom."]}, "run_times": {"this_property": ["The learned potential PET-MAD, relaxations and nudged elastic bands for a vacancy's hops, then single points of the smaller cell in PET-OMat (71 atoms, at least 8 paths, minima and saddles relaxed again with 287 atoms): 3.9 min on 16 vCPUs (AMD EPYC).", "The learned potential PET-MAD, finite-difference Hessian to precondition DFT's steps, 3 runs (71 atoms): 42 to 51 s each on 4 vCPUs (Intel Xeon), summing to 2.3 min.", "r²SCAN+rVV10 single point, 6 runs (71 atoms, 3×3×3 k-mesh): 4.0 to 6.9 min each on 16 vCPUs (Intel Xeon), summing to 31 min.", "Together these used 9.5 vCPU-hours."]}}